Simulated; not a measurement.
{"formula": "C10H10N2O6", "space_group": "P2_1/c", "property": "spin–orbit splittings at the band edges", "method": {"name": "r²SCAN with spin–orbit coupling", "program": "dft", "known_error": "In our tests on 11 semiconductors with no atom heavier than tellurium, r²SCAN's split-off energies were typically 5% under the measured ones (in Carrier and Wei, arXiv:cond-mat/0403409), while its gaps are usually too narrow, and its spin splittings have had only one test against measurement (Sakano et al., arXiv:1205.3005)."}, "notes": ["The bands, and so the gap, were made self-consistent with spin–orbit coupling, with no atom moved.", "The crystal has an inversion, which with time reversal keeps every level twofold, so no band's spins are split.", "Coordinates of k are in the reciprocal axes of the conventional cell."], "caution": "The crystal's structure or ground state is in some doubt; see the notes after the results.", "values": {"r²SCAN_gap_without_the_coupling_eV": 1.77, "r²SCAN_gap_with_the_coupling_eV": 1.77, "valence_top_at": "zone-boundary point k = (0.5, 0, 0)", "conduction_bottom_at": "Γ", "valence_spin_splitting_meV": 0, "valence_spin_splitting_coefficient_α_eV_Å": 0, "conduction_spin_splitting_meV": 0, "conduction_spin_splitting_coefficient_α_eV_Å": 0}, "structure": {"cell": {"a": 11.871, "b": 6.274, "c": 6.59, "beta": 93.85}, "sites": [["C", "4e", 0.0208, 0.215, 0.0727], ["C", "4e", 0.0857, 0.6351, 0.4325], ["C", "4e", 0.1119, 0.0878, 0.009], ["C", "4e", 0.3815, 0.0184, 0.431], ["C", "4e", 0.44, 0.6928, 0.9515], ["H", "4e", 0.039, 0.1235, 0.6223], ["H", "4e", 0.245, 0.6699, 0.3899], ["H", "4e", 0.3099, 0.0152, 0.5269], ["H", "4e", 0.3451, 0.0333, 0.2745], ["H", "4e", 0.4171, 0.1508, 0.9649], ["O", "4e", 0.1702, 0.7458, 0.3688], ["O", "4e", 0.2105, 0.1487, 0.0109], ["O", "4e", 0.3844, 0.642, 0.407], ["N", "4e", 0.4521, 0.2006, 0.4843]], "relaxed_in": "r²SCAN+rVV10", "starting_structure": "a measured one from the Crystallography Open Database"}, "ground_state": {"method": "r²SCAN+rVV10", "program": "dft", "energy_above_hull_meV_per_atom": 226, "magnetic_order": "none"}, "notes_on_the_results": {"notes": ["Without the coupling, neither edge is a threefold level that lies clear of the other bands, so no split-off energy is given.", "The remaining notes are on the crystal's structure and ground state.", "Another structure of this formula, a measured one (COD 2223524) in space group P2_1/c too, made of separate C₅H₅O₃N molecules, lies 43 meV per atom below the crystal.", "In our tests on crystals of molecules, so narrow a gap in r²SCAN+rVV10 was typically 25 to 40% narrower than HSE06's, which may itself be too narrow."]}, "run_times": {"this_property": ["r²SCAN single point, 2 runs (56 atoms): 7 s (18 k-points) and 11 s (90 k-points) on 16 vCPUs (Intel Xeon).", "r²SCAN single point with band energies, 2 runs (56 atoms, 18 k-points): 9 s (bands at 20 k-points) and 22 s (bands at 73 k-points) on 16 vCPUs (Intel Xeon).", "r²SCAN+SOC single point with band energies (56 atoms, 18 k-points, with a search for the band edges over many further k-points): 30 s on 16 vCPUs (Intel Xeon).", "Together these used 21 vCPU-minutes."]}}